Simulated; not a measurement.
{"formula": "PtSi3As2", "space_group": "P1", "property": "point defect", "of": {"defect": "S on As's site", "site": ["As", "1a", 0.9402, 0.5613, 0.5942]}, "method": {"name": "HSE06 supercell at one k-point, with the atoms held where r²SCAN left them after a search in PBEsol, and corrected for its size", "program": "VASP 6.6.1, with our DFT code for the band gap and the permittivities, and pydefect 0.10.1 for the correction"}, "notes": ["Only the nearest neighbours are listed, so longer bonds may be left out.", "A shallow level's depth isn't the hybrid's own, since the model takes its mass and permittivity from the study in r²SCAN."], "caution": "Some of these results are doubtful; see the notes after them.", "structure": {"cell": {"a": 4.981, "b": 5.672, "c": 8.334, "alpha": 91.86, "beta": 93.25, "gamma": 108.06}, "sites": [["Pt", "1a", 0, 0, 0], ["Pt", "1a", 0.1417, 0.277, 0.428], ["Si", "1a", 0.1945, 0.7468, 0.8361], ["Si", "1a", 0.3239, 0.0518, 0.2341], ["Si", "1a", 0.4845, 0.312, 0.6563], ["Si", "1a", 0.7251, 0.6182, 0.102], ["Si", "1a", 0.8125, 0.2491, 0.1872], ["Si", "1a", 0.8188, 0.9044, 0.5021], ["As", "1a", 0.3373, 0.4081, 0.9124], ["As", "1a", 0.4394, 0.6853, 0.3144], ["As", "1a", 0.6402, 0.9866, 0.7515], ["As", "1a", 0.9402, 0.5613, 0.5942]], "relaxed_in": "r²SCAN", "starting_structure": "a calculated one from the Alexandria database"}, "values": {"host_band_gap_eV": 0.76, "stable_charges": [1, 0], "further_charges_may_be_stable": true, "transition_levels": [{"charges": "+1/0", "above_valence_band_eV": 0.76, "below_conduction_band_eV": 0.0, "kind": "shallow donor"}]}, "ground_state": {"method": "r²SCAN", "program": "our DFT code", "energy_above_hull_meV_per_atom": 0, "magnetic_order": "none"}, "notes_on_the_results": {"notes": ["Charges from +1 to −1 were calculated, in a supercell of 48 atoms whose images lie 10.0 Å apart. There, at one mean-value k-point, away from Γ, VASP relaxed twelve defect structures with PBEsol, and then, with r²SCAN, the best at each charge that the defect held. A relaxation stops, often at its first step in the second functional, once it is predicted to gain under 4 meV more in the first or 8 meV in the second, and that gain is counted. One that runs out of steps may have up to 50 meV left. The size correction (after Kumagai and Oba) uses a static permittivity of 19 to 22 by axis. Of three sites it is on the one that is lowest at a charge of +1, by 0.11 and 0.17 eV in PBEsol. Its other charges were started only there, and on another site its levels may differ. Of the four sites that As has, only three were calculated.", "VASP then ran HSE06 on two of the defect's structures and on the perfect cell, with the atoms held. Those are the states that were stable in r²SCAN or might become so, and the hybrid hasn't tested any other charge. The valence-band top is the perfect cell's highest level, moved by r²SCAN's step from its k-point to the true top, and the gap of 0.8 eV is HSE06's by our DFT code. These values leave out spin–orbit coupling, which hardly changes the ground state's gap.", "As the Fermi level rises through the gap, the defect's charge goes from +1 to 0. (+1/0) is shallow: no deeper state of its electron was found, and a hydrogen-like model with a calculated band mass of 0.24 free-electron masses binds it by under 0.01 eV. No negative state was found to be stable in the gap.", "Counting from the valence-band top, the study from r²SCAN's energies, in the same gap, has (+1/0) shallow, under 0.01 eV from the conduction-band bottom by a hydrogen-like model.", "At a charge of +1, it has 3 Si at 2.28 to 2.31 Å and 1 Pt at 2.68 Å, where As had 3 Si at 2.36 Å and 1 Pt at 2.56 Å.", "In HSE06 some of the charge is in a band at a charge of 0, so that state is left out.", "This method can miss carriers that trap themselves on low-spin Co in its oxides, so it may miss one on Pt here, and a shallow level may in truth be deep. At a charge of −1 the extra electrons spread widely from each of the search's usual starting structures that settled in PBEsol, whose conduction band lies too low. So four distorted starting structures were relaxed again at a k-point where that band lies 0.28 eV higher. None gave a settled structure with those electrons localised in the gap. A DX centre isn't ruled out.", "These further numbers aren't settled. A state at a charge of 0 isn't counted, since some of the charge is in a band. If it is counted, then by HSE06's own states, at +1 and 0, (+1/0) lies 0.24 eV inside the conduction band. The energy of so spread an electron depends on the cell. At its one k-point, the perfect crystal's lowest empty level lies 0.59 eV above the conduction-band bottom, and the electron gains up to 0.15 eV by exchange with itself.", "The remaining notes are on the crystal's structure and ground state.", "At its size, the gap in r²SCAN is typically 20 to 40% too narrow, by our tests, and can be under half the real one."], "on_the_method": {"known_error": "Twenty donors' levels were 0.13 eV from measured ones on average, but the eight deeper than 0.1 eV were 0.3 off and the worst 1.2."}}, "run_times": {"this_property": ["Our DFT code, r²SCAN single point (12 atoms, 48 k-points): 9 s on 4 vCPUs (AMD EPYC).", "Our DFT code, HSE06 single point with band energies (12 atoms, 80 k-points, bands at 9 k-points): 7.0 min on 16 vCPUs (Intel Xeon).", "Our DFT code, r²SCAN single point with band energies (12 atoms, 90 k-points, bands at 4 k-points): 41 s on 4 vCPUs (Intel Xeon).", "Our DFT code, r²SCAN DFPT Γ-point phonons, permittivity and Born charges with their ground state (12 atoms, 120 k-points, further k-points of its own for the field's response): 4.0 min on 16 vCPUs (AMD EPYC).", "pydefect, finite-size charge corrections, 12 runs: 2 s each on 4 vCPUs (AMD EPYC), summing to 24 s.", "Its runs, timed or not, include those on the perfect crystal, and the semilocal search for the defect's structures."]}}